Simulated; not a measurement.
{"formula": "Pb2Te3", "space_group": "C2/c", "property": "Seebeck coefficient against doping and temperature", "of": {"carriers": "holes"}, "method": {"name": "Boltzmann equation at a constant relaxation time, on r²SCAN's bands with spin–orbit coupling and without rVV10", "program": "The DFT code and BoltzTraP2 26.3.1", "known_error": "In our tests on 18 doped crystals with gaps under 1 eV in r²SCAN, it missed 76 measured coefficients by 24 μV/K in the median, and nine in ten by under 100. Our checks add no k-points between the lines that a note describes, so a value can occasionally be off by several times what they show, above all where many bands cross near an edge, as in a supercell."}, "notes": ["Each mass is that of one parabolic band with as many holes and the same conductivity or Seebeck coefficient. Those are of the holes alone, and count the undoped crystal's own among them.", "The values without an axis are for grains of all orientations side by side. In so low a symmetry the axes are the conductivity's principal ones, which are found anew at each doping and temperature.", "While one sign of carrier conducts, the coefficient depends on how the relaxation time changes with energy, and not on its length. The second set of values has scattering in proportion to the density of states, which in doped crystals missed measurements by more, nearly always falling short, and sometimes had the wrong sign.", "The highest power factor is sought among the dopings of 10¹⁷ to 10²¹ per cm³ that give the coefficient the carriers' own sign, and leave the Fermi level within 0.5 eV of the gap.", "Doping only moves the Fermi level in the static crystal's bands, which is crude at 10²¹ per cm³. Phonon drag and polarons are left out, and whether the crystal can be so doped or so heated isn't calculated.", "The remaining notes are on the crystal's structure and ground state.", "The ground state's two gaps alone don't show whether spin–orbit coupling has inverted the bands.", "Without spin–orbit coupling, the gap in r²SCAN+rVV10 of a compound of Pb, Bi or Po can be far wider than the real one, as it is in PbTe and Bi₂Te₃.", "With spin–orbit coupling a gap in r²SCAN+rVV10 is usually too narrow, unless the bands are inverted, so it needn't be nearer the real one than the gap without."], "caution": "Some of these results are doubtful; see the notes after them.", "values": {"net_doping_per_cm3": [1e+18, 1e+19, 1e+20, 1e+21], "seebeck_coefficient_microvolt_per_K": {"300 K": [496, 315, 143, 40], "600 K": [25, 259, 223, 77], "900 K": [13, 60, 227, 104]}, "seebeck_coefficient_with_scattering_by_density_of_states_microvolt_per_K": {"300 K": [376, 205, 83, 14], "600 K": [-68, 140, 147, 31], "900 K": [-49, -18, 137, 52]}, "seebeck_coefficient_by_axis_microvolt_per_K": {"best conducting": {"300 K": [493, 306, 134, 30], "600 K": [174, 319, 207, 61], "900 K": [115, 160, 230, 86]}, "second": {"300 K": [504, 334, 157, 48], "600 K": [-95, 191, 239, 86], "900 K": [-64, -17, 217, 111]}, "third": {"300 K": [499, 339, 173, 54], "600 K": [-110, 156, 269, 104], "900 K": [-58, -23, 231, 136]}}, "conductivity_over_relaxation_time_1e18_per_ohm_m_s": {"300 K": [0.086, 0.83, 7.7, 49], "600 K": [0.69, 0.95, 6.5, 46], "900 K": [3.0, 3.1, 6.1, 42]}, "conductivity_over_relaxation_time_by_axis_1e18_per_ohm_m_s": {"best conducting": {"300 K": [0.18, 1.7, 15, 73], "600 K": [0.95, 1.6, 12, 68], "900 K": [3.8, 4.1, 10, 60]}, "second": {"300 K": [0.057, 0.56, 5.6, 47], "600 K": [0.74, 0.83, 5.2, 44], "900 K": [3.3, 3.2, 5.4, 39]}, "third": {"300 K": [0.022, 0.21, 2.2, 28], "600 K": [0.39, 0.4, 2.4, 27], "900 K": [1.9, 1.9, 3.0, 25]}}, "undoped_seebeck_coefficient_microvolt_per_K": {"300 K": -81, "600 K": -15, "900 K": 8}, "undoped_seebeck_coefficient_with_scattering_by_density_of_states_microvolt_per_K": {"300 K": -144, "600 K": -95, "900 K": -52}, "undoped_seebeck_coefficient_by_axis_microvolt_per_K": {"best conducting": {"300 K": 178, "600 K": 133, "900 K": 109}, "second": {"300 K": -312, "600 K": -130, "900 K": -69}, "third": {"300 K": -307, "600 K": -130, "900 K": -61}}, "undoped_conductivity_over_relaxation_time_1e18_per_ohm_m_s": {"300 K": 0.015, "600 K": 0.7, "900 K": 3.0}, "undoped_conductivity_over_relaxation_time_by_axis_1e18_per_ohm_m_s": {"best conducting": {"300 K": 0.022, "600 K": 0.91, "900 K": 3.8}, "second": {"300 K": 0.017, "600 K": 0.77, "900 K": 3.3}, "third": {"300 K": 0.0077, "600 K": 0.4, "900 K": 1.9}}, "undoped_carriers_of_each_sign_per_cm3": {"300 K": 7.7e+16, "600 K": 4.6e+18, "900 K": 2.6e+19}, "fermi_level_below_the_valence_band_top_eV": {"300 K": [-0.07, -0.01, 0.07, 0.25], "600 K": [-0.14, -0.09, 0.03, 0.23], "900 K": [-0.15, -0.13, -0.03, 0.21]}, "conductivity_mass_in_electron_masses": {"300 K": [0.33, 0.34, 0.36, 0.57], "600 K": [0.41, 0.41, 0.44, 0.61], "900 K": [0.5, 0.5, 0.52, 0.68]}, "seebeck_mass_in_electron_masses": {"300 K": [1.1, 1.1, 1.2, 1.3], "600 K": [1.3, 1.3, 1.3, 1.3], "900 K": [1.3, 1.3, 1.3, 1.3]}, "highest_power_factor_over_relaxation_time_1e10_W_per_m_K2_s": {"300 K": 16, "600 K": 38, "900 K": 54}, "doping_at_that_power_factor_per_cm3": {"300 K": 9e+19, "600 K": 3e+20, "900 K": 4e+20}, "seebeck_coefficient_at_that_power_factor_microvolt_per_K": {"300 K": 148, "600 K": 153, "900 K": 157}, "gap_of_these_bands_eV": 0.28}, "structure": {"cell": {"a": 10.851, "b": 6.929, "c": 9.531, "beta": 108.24}, "sites": [["Pb", "8f", 0.1175, 0.1962, 0.1204], ["Te", "4e", 0, 0.8515, 0.25], ["Te", "8f", 0.166, 0.4003, 0.4332]], "relaxed_in": "r²SCAN+rVV10", "starting_structure": "a calculated one from the Alexandria database"}, "ground_state": {"method": "r²SCAN+rVV10", "program": "dft", "energy_above_hull_meV_per_atom": 78, "magnetic_order": "none"}, "notes_on_the_results": {"notes": ["The undoped crystal's own electrons and holes change the coefficient by 10 μV/K or more up to 10¹⁸ per cm³ at 300 K, up to 10¹⁹ at 600 K and up to 10²⁰ at 900 K, and the second set's often at heavier doping and lower temperature too. Those values hang on the gap, and on giving electrons and holes the same relaxation time. r²SCAN usually makes a gap too narrow. HSE06 gives these bands a gap of 0.42 eV.", "The bands have a gap of 0.28 eV, against a gap of 0.61 eV without spin–orbit coupling.", "Within 0.3 eV of their top, the valence bands have maxima at the zone-boundary point k = (1, 0, 0) (one valley), at a point near k = (0.85, 0.21, 0.1) (4 valleys, 0.04 eV lower) and at the zone-boundary point k = (1, 0, 0) (one valley, 0.19 eV lower). Here k is in the reciprocal axes of the conventional cell. Valleys with a barrier of under 15 meV between them count as one. Where two bands cross, the interpolation can make the crossing look like a valley.", "The sums count the calculated bands' states within 1.2 eV of the band edges, with BoltzTraP2's limit on the Fermi function's argument (fd._FD_XMAX) set to 60. For the second set, our script finds the mean squared velocity at each energy in bins of 0.005 meV, on up to eight randomly shifted k-meshes.", "BoltzTraP2 interpolated the bands from 3,246 k-points that symmetry leaves distinct, and misses further points near the edges by about 1 meV. The crystal's lattice planes lie up to 9.1 Å apart, so each k-point near a band edge was put on a line of 16 across the zone, at right angles to those planes. As a check, the sums were repeated with lines of half as many, and with a Fourier series that is smoother from one line to the next, and on a coarser mesh of the interpolated bands, each time with other random shifts. That changes the given tables of Seebeck coefficients and conductivities by 2% or less, with a coefficient's size taken as at least 86 μV/K and at most 500.", "The undoped values hang on the gap, and the coefficient above all on the assumption that electrons and holes have the same relaxation time. At 900 K the two sets disagree even in its sign, so the bands alone don't settle it. At 300 K they hold only for a perfect crystal, since a real one's defects can outnumber so few carriers."]}, "run_times": {"this_property": ["r²SCAN single point, 2 runs (10 atoms): 8 s (30 k-points) and 19 s (120 k-points) on 4 vCPUs (AMD EPYC).", "r²SCAN single point with band energies, 3 runs (10 atoms, 72 k-points): from 9 s (bands at 44 k-points) to 14 s (bands at 130 k-points) on 16 vCPUs (AMD EPYC), summing to 32 s.", "r²SCAN single point with band energies (10 atoms, 72 k-points, bands at 21 k-points): 14 s on 4 vCPUs (AMD EPYC).", "r²SCAN+SOC single point with band energies, 6 runs (10 atoms, 63 k-points): from 24 s (bands at 39 k-points) to 1.7 min (bands at 132 k-points) on 16 vCPUs, summing to 6.3 min.", "r²SCAN+SOC single point with band energies, 11 runs (10 atoms, 63 k-points): from 1.8 min to 9.9 min (both of those: bands at 230 k-points) on 16 vCPUs (Intel Xeon), summing to 43 min.", "BoltzTraP2, band interpolation and Boltzmann transport, 2 runs (10 atoms, 9 bands, 3,246 irreducible k-points): 2.9 to 4.1 min each on 16 vCPUs (AMD EPYC).", "BoltzTraP2, band interpolation and Boltzmann transport, 2 runs (10 atoms, 9 bands): 90 s (3,246 irreducible k-points) and 1.9 min (2,292 irreducible k-points) on 4 vCPUs.", "BoltzTraP2, band interpolation and search for valleys (10 atoms, 9 bands, 721 irreducible k-points): 18 s on 4 vCPUs (Intel Xeon).", "Together these used 16 vCPU-hours."]}}